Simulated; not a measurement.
{"formula": "BaAu4Al", "space_group": "C2/m", "property": "plasma frequency and Fermi velocity", "method": {"name": "r²SCAN", "program": "The DFT code and BoltzTraP2 26.3.1", "known_error": "In our tests on 28 metals, its plasma frequencies missed the measured ones by 13% in the median and were mostly too high, most of all in the magnets Fe and FeSn, at 1.7 and 2.6 times the measured."}, "notes": ["BoltzTraP2 interpolated the bands from 1567 irreducible k-points. The sums over the Fermi surface are at 300 K, without spin–orbit coupling. The plasma frequency is Drude's, unscreened. All electrons are taken to have one mean free path λ, which isn't calculated. Correlations that make electrons heavier are left out."], "structure": {"cell": {"a": 13.295, "b": 6.357, "c": 6.522, "beta": 89.41}, "sites": [["Ba", "4i", 0.2066, 0, 0.8322], ["Au", "4g", 0, 0.2467, 0], ["Au", "4i", 0.2735, 0, 0.337], ["Au", "8j", 0.0947, 0.2214, 0.385], ["Al", "4i", 0.4591, 0, 0.3021]], "relaxed_in": "r²SCAN", "starting_structure": "a calculated one from the Alexandria database"}, "values": {"plasma_frequency_eV": 3.88, "rms_fermi_velocity_1e5_m_per_s": 6.64, "resistivity_times_mean_free_path_1e-16_ohm_m2": 23.0, "lowest_plasma_frequency_eV": 3.55, "highest_plasma_frequency_eV": 4.12, "resistivity_times_mean_free_path_along_best_axis_1e-16_ohm_m2": 21.9, "resistivity_times_mean_free_path_along_worst_axis_1e-16_ohm_m2": 25.6}, "ground_state": {"method": "r²SCAN", "program": "dft", "energy_above_hull_meV_per_atom": 85, "magnetic_order": "none"}, "notes_on_the_results": {"notes": ["The plasma frequency is 4.12 eV at 2° from c, 3.95 along b and 3.55 at 2° from the normal to the bc plane, with a root mean square of 3.88. On their own k-mesh, these sums have 0.30 states per eV and atom at the Fermi level.", "The resistivity times λ is 21.9 × 10⁻¹⁶ Ω m² along b, 21.9 along c and 25.6 along a, with a harmonic mean of 23.0."]}, "run_times": {"this_property": ["r²SCAN single point with band energies, 8 runs (12 atoms, 162 k-points): from 12 s (bands at 86 k-points) to 59 s (bands at 784 k-points) on 16 vCPUs, summing to 3.8 min.", "BoltzTraP2, band interpolation and Boltzmann transport, 4 runs (12 atoms, 6 bands): from 7 s (86 irreducible k-points) to 17 s (1,567 irreducible k-points) on 4 vCPUs (AMD EPYC), summing to 42 s.", "Together these used 63 vCPU-minutes."]}}